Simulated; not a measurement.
{"formula": "C13H16N4O4S", "space_group": "P-1", "property": "refractive index and optical absorption", "method": {"name": "r²SCAN+rVV10 by independent particles, moved to HSE06's gap, without excitons, local fields, phonons or spin–orbit coupling", "program": "dft", "known_error": "In our tests on three crystals of molecules or rare-gas atoms the refractive index was 6 to 9% too high, partly because their relaxed cells are denser than the measured ones."}, "notes": ["Local fields, which are strong in a molecule or a molecular ion, would lower the index most along its bonds, and can halve the birefringence, though they hardly changed a carbonate's.", "The onsets rest on HSE06's gap, which is too narrow in such crystals, and leave out excitons, which lower a real edge and so take back much of that error, or reverse it. In our two tests, that gap lay 0.3 and 0.4 eV above the measured edge of absorption.", "Coordinates of k are in the reciprocal axes of the conventional cell."], "caution": "The crystal's structure or ground state is in some doubt; see the notes after the results.", "structure": {"cell": {"a": 4.866, "b": 9.352, "c": 16.034, "alpha": 82.5, "beta": 81.92, "gamma": 85.89}, "sites": [["C", "2i", 0.0622, 0.3356, 0.29], ["C", "2i", 0.1276, 0.5353, 0.1681], ["C", "2i", 0.1803, 0.4801, 0.256], ["C", "2i", 0.2108, 0.3685, 0.4263], ["C", "2i", 0.226, 0.1939, 0.167], ["C", "2i", 0.2458, 0.2174, 0.2502], ["C", "2i", 0.3174, 0.6456, 0.0278], ["C", "2i", 0.3238, 0.5458, 0.3045], ["C", "2i", 0.4051, 0.0935, 0.1279], ["C", "2i", 0.3724, 0.9623, 0.7442], ["C", "2i", 0.4446, 0.1372, 0.2943], ["C", "2i", 0.445, 0.6898, 0.2839], ["C", "2i", 0.3946, 0.9818, 0.8273], ["H", "2i", 0.0694, 0.255, 0.1329], ["H", "2i", 0.0599, 0.7756, 0.5878], ["H", "2i", 0.2087, 0.7521, 0.0258], ["H", "2i", 0.1463, 0.6647, 0.7282], ["H", "2i", 0.2024, 0.5756, 0.9973], ["H", "2i", 0.1847, 1.0408, 0.5295], ["H", "2i", 0.2156, 0.0237, 0.7108], ["H", "2i", 0.3641, 0.7565, 0.3341], ["H", "2i", 0.3921, 0.0733, 0.0638], ["H", "2i", 0.359, 0.9087, 0.4963], ["H", "2i", 0.3911, 0.7437, 0.2239], ["H", "2i", 0.3286, 0.3211, 0.719], ["H", "2i", 0.5257, 0.655, -0.0067], ["H", "2i", 0.4607, 0.1514, 0.3593], ["H", "2i", 0.5366, 0.5734, 0.1327], ["H", "2i", 0.4736, 0.5302, 0.4209], ["O", "2i", 0.0142, 0.1431, 0.8302], ["O", "2i", 0.1054, 0.474, 0.8536], ["O", "2i", 0.2368, 0.9392, 0.5446], ["O", "2i", 0.2327, 0.1077, 0.9404], ["N", "2i", 0.0392, 0.3135, 0.3823], ["N", "2i", 0.2012, 0.0847, 0.8687], ["N", "2i", 0.3434, 0.5857, 0.1144], ["N", "2i", 0.3599, 0.4793, 0.3858], ["S", "2i", 0.2402, 0.3043, 0.5289]], "relaxed_in": "r²SCAN+rVV10", "starting_structure": "a measured one from the Crystallography Open Database"}, "values": {"refractive_index_at_long_wavelengths": 1.79, "electronic_permittivity": 3.2, "refractive_index_at_589_nm": 1.85, "refractive_index_at_589_nm_by_polarisation": {"at 46° from a": 1.69, "at 43° from b": 1.85, "at 13° from c": 2.0}, "birefringence_at_long_wavelengths": 0.257, "birefringence_at_589_nm": 0.307, "abbe_number": null, "onset_of_direct_absorption_at_1_per_μm_eV": 2.75, "onset_above_band_gap_eV": 0.01, "onset_of_direct_absorption_at_10_per_μm_eV": 4.1, "direct_absorption_at_589_nm_per_μm": 0, "efficiency_of_an_ideal_solar_cell_0.5_μm_thick_by_direct_absorption_percent": 6.4}, "ground_state": {"method": "r²SCAN+rVV10", "program": "dft", "energy_above_hull_meV_per_atom": 258, "magnetic_order": "none"}, "notes_on_the_results": {"notes": ["Every transition is moved up by 0.90 eV, which makes the least direct gap 2.74 eV, as in HSE06. That is also its band gap.", "The transition across r²SCAN+rVV10's least direct gap, at the zone-boundary point k = (0.5, 0, 0), is forbidden or nearly so: its Kane energy 2|p|²/m is under 0.01 eV. The first transition at that point whose mean Kane energy is 1 eV or more lies 1.59 eV higher.", "Some polarisation reaches 1 per μm at 2.74 eV, and at 4.32 eV all of them do, a spread of 1.58 eV. The first polarisation lies at 40° from b and the last at 44° from b, 73° apart. In between, the strongest absorption falls back to 0.15 per μm, at 4.00 eV.", "Up to 10 eV, the mean ε₂, smoothed by 0.1 eV, has 5 peaks, of which the lowest in energy and the most prominent are 0.38 at 3.1 eV, 4.7 at 4.5 eV, 2.4 at 6.4 eV and 3.3 at 7.0 eV.", "The mean index rises by 0.0656 from 656 to 486 nm, for an Abbe number of 13.0, which doesn't count, since the crystal absorbs at or near those wavelengths.", "Sunlight (AM1.5G) offers 3.6 mA/cm² above the band gap of 2.74 eV, of which a film 500 nm thick on a mirror, with no reflection at its front, absorbs 2.8. With only the radiative loss of a perfect absorber with that gap, a film's efficiency would be 6.4%.", "The remaining notes are on the crystal's structure and ground state.", "The crystal's relaxation moved far from the starting structure.", "Its volume ends 6% smaller than in the measured structure from which it began. The calculation leaves out thermal and zero-point expansion.", "In our tests on crystals of molecules, so narrow a gap in r²SCAN+rVV10 was typically 25 to 40% narrower than HSE06's, which may itself be too narrow."]}, "run_times": {"this_property": ["HSE06 single point with band energies (76 atoms, 12 k-points, bands at 4 k-points): 30 s on 32 vCPUs (Intel Xeon).", "r²SCAN+rVV10 single point with independent-particle optics (76 atoms, 30 k-points, 295 bands, k·p interpolation between the k-points): 49 s on 16 vCPUs (AMD EPYC).", "r²SCAN+rVV10 single point with independent-particle optics (76 atoms, 30 k-points, 1 k-point for the optics, 97 empty bands): 61 s on 16 vCPUs (Intel Xeon).", "Together these used 45 vCPU-minutes."]}}